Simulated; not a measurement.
{"formula": "La7CoAu2", "space_group": "C2/c", "property": "Mössbauer parameters", "of": {"nucleus": "197Au"}, "method": {"name": "r²SCAN", "program": "dft", "known_error": "Those of linear gold(I) were 11 to 38% too small, and those of square-planar gold(III) up to 1.9 mm/s off, most of all where the measured one is near zero."}, "notes": ["Spin–orbit coupling is left out, which can move the gradients at and beside Au. In our tests it moved some heavy elements' by next to nothing, and Bi's in Bi₂Se₃ by over half.", "The line was fitted to shifts from −1.47 to +2.45 mm/s, so one outside that range may be further off.", "The remaining notes are on the crystal's structure and ground state.", "r²SCAN puts the magnetic metals Cr, Fe and Co too low in energy beside many of their compounds, so one that has been made can seem unstable, most of all where that element is among its competing phases."], "structure": {"cell": {"a": 15.844, "b": 8.735, "c": 10.926, "beta": 129.62}, "sites": [["La", "4e", 0, 0.0542, 0.25], ["La", "8f", 0.0796, 0.3027, 0.0863], ["La", "8f", 0.15, 0.2942, 0.7949], ["La", "8f", 0.1824, 0.3917, 0.4953], ["Co", "4e", 0, 0.4711, 0.25], ["Au", "8f", 0.1693, 0.0414, 0.6231]], "relaxed_in": "r²SCAN", "starting_structure": "a calculated one from the Alexandria database"}, "values": {"sites": {"Au": {"isomer_shift_mm_per_s": null, "quadrupole_splitting_mm_per_s": 1.81, "Vzz_1e21_V_per_m2": 16.7, "asymmetry": 0.37, "Vzz_axis": "at 39° to its shortest bond (to La)"}}}, "ground_state": {"method": "r²SCAN", "program": "dft", "energy_above_hull_meV_per_atom": 90, "magnetic_order": "none"}, "notes_on_the_results": {"notes": ["The parameters are for atoms at rest. Velocities are for the γ ray of 77.3 keV. The splitting has the sign of eQVzz, for the ground level's tabulated quadrupole moment Q of +547 mb (Stone, IAEA, INDC(NDS)-0833, 2021).", "At Au the isomer shift comes out as +6.32 mm/s.", "By Löwdin's projections in the DFT code, Au's d orbitals hold 9.56 electrons, and dxy + dx²−y² − (dxz + dyz)/2 − dz² is 0.00, with z along the axis of Vzz. These counts move charge from anions to cations, so they compare only between sites with like neighbours, and to about 0.03 electron. A positive imbalance makes Vzz more positive, but uneven p orbitals, which aren't counted, often outweigh it.", "The isomer shift is against a source in Pt, from the density at the nucleus by a straight line that is fitted to the measured shifts of 12 sites. It misses those by nearly a fifth of their range, so the shift isn't given as a value."]}, "run_times": {"this_property": ["r²SCAN single point with electric field gradients (20 atoms, 360 k-points): 2.6 min on 16 vCPUs (Intel Xeon).", "r²SCAN single point with electric field gradients on a coarser k-mesh as a check (20 atoms, 160 k-points): 3.0 min on 4 vCPUs (Intel Xeon).", "r²SCAN single point (20 atoms, 160 k-points): 1.8 min on 16 vCPUs (Intel Xeon).", "Together these used 83 vCPU-minutes."]}}